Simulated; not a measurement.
{"formula": "Pt3B", "space_group": "P6_322", "property": "plasma frequency and Fermi velocity", "method": {"name": "r²SCAN", "program": "The DFT code and BoltzTraP2 26.3.1", "known_error": "In our tests on 28 metals, its plasma frequencies missed the measured ones by 13% in the median and were mostly too high, most of all in the magnets Fe and FeSn, at 1.7 and 2.6 times the measured."}, "notes": ["BoltzTraP2 interpolated the bands from 980 irreducible k-points. The sums over the Fermi surface are at 300 K, without spin–orbit coupling. The plasma frequency is Drude's, unscreened. All electrons are taken to have one mean free path λ, which isn't calculated. Correlations that make electrons heavier are left out."], "values": {"plasma_frequency_eV": 5.43, "rms_fermi_velocity_1e5_m_per_s": 6.92, "resistivity_times_mean_free_path_1e-16_ohm_m2": 11.7, "lowest_plasma_frequency_eV": 5.02, "highest_plasma_frequency_eV": 6.18, "resistivity_times_mean_free_path_along_best_axis_1e-16_ohm_m2": 9.19, "resistivity_times_mean_free_path_along_worst_axis_1e-16_ohm_m2": 13.6}, "structure": {"cell": {"a": 5.078, "c": 4.889}, "sites": [["Pt", "6g", 0.3177, 0, 0], ["B", "2c", "1/3", "2/3", 0.25]], "relaxed_in": "r²SCAN", "starting_structure": "a calculated one from the Alexandria database"}, "ground_state": {"method": "r²SCAN", "program": "dft", "energy_above_hull_meV_per_atom": 51, "magnetic_order": "none"}, "notes_on_the_results": {"notes": ["The plasma frequency is 5.02 eV in the ab plane and 6.18 along c, with a root mean square of 5.43. On their own k-mesh, these sums have 0.32 states per eV and atom at the Fermi level.", "The resistivity times λ is 13.6 × 10⁻¹⁶ Ω m² in the ab plane and 9.19 along c, with a harmonic mean of 11.7.", "The remaining notes are on the crystal's structure and ground state.", "The crystal lies 51 meV per atom above another structure of this formula, one built by analogy with a form of Be₃B, in space group P222_1."]}, "run_times": {"this_property": ["r²SCAN single point with band energies, 2 runs (8 atoms, 8×8×8 k-mesh): 16 s (bands at 72 k-points) and 22 s (bands at 168 k-points) on 4 vCPUs (AMD EPYC).", "r²SCAN single point with band energies, 5 runs (8 atoms, 8×8×8 k-mesh): from 11 s (bands at 370 k-points) to 27 s (bands at 980 k-points) on 16 vCPUs (AMD EPYC), summing to 79 s.", "BoltzTraP2, band interpolation and Boltzmann transport, 4 runs (8 atoms, 5 bands): from 9 s (168 irreducible k-points) to 17 s (980 irreducible k-points) on 4 vCPUs (AMD EPYC), summing to 47 s.", "Together these used 27 vCPU-minutes."]}}